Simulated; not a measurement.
{"formula": "Ca2Sb2O7", "space_group": "Fd-3m", "property": "Seebeck coefficient against doping and temperature", "of": {"carriers": "holes"}, "method": {"name": "Boltzmann equation at a constant relaxation time, on HSE06's bands with spin–orbit coupling, as our own script fitted them to its levels and r²SCAN's", "program": "The DFT code and BoltzTraP2 26.3.1", "known_error": "In our tests on 16 doped crystals with gaps under 1 eV in r²SCAN, it missed 66 measured coefficients by 20 μV/K in the median, and nine in ten by under 70."}, "notes": ["BoltzTraP2 interpolated the bands from 38 k-points that symmetry leaves distinct, and misses further points near the edges by about 1 meV.", "Each mass is that of one parabolic band with as many holes and the same conductivity or Seebeck coefficient.", "While one sign of carrier conducts, the coefficient depends on how the relaxation time changes with energy, and not on its length. The second set of values has scattering in proportion to the density of states, which in doped crystals missed measurements by more, nearly always falling short, and sometimes had the wrong sign.", "Doping only moves the Fermi level in the static crystal's bands, which is crude at 10²¹ per cm³. Phonon drag and polarons are left out, and whether the crystal can be so doped or so heated isn't calculated."], "caution": "Some of these results are doubtful; see the notes after them.", "values": {"net_doping_per_cm3": [1e+18, 1e+19, 1e+20, 1e+21], "seebeck_coefficient_microvolt_per_K": {"300 K": [741, 543, 347, 166], "600 K": [812, 614, 416, 219], "900 K": [822, 639, 441, 241]}, "seebeck_coefficient_with_scattering_by_density_of_states_microvolt_per_K": {"300 K": [659, 462, 269, 108], "600 K": [774, 576, 379, 195], "900 K": [19, 629, 445, 255]}, "conductivity_over_relaxation_time_1e18_per_ohm_m_s": {"300 K": [0.0081, 0.081, 0.8, 7.7], "600 K": [0.0065, 0.065, 0.65, 6.2], "900 K": [0.0054, 0.053, 0.53, 5.1]}, "undoped_seebeck_coefficient_microvolt_per_K": {"900 K": -697}, "undoped_seebeck_coefficient_with_scattering_by_density_of_states_microvolt_per_K": {"900 K": -759}, "undoped_conductivity_over_relaxation_time_1e18_per_ohm_m_s": {"900 K": 0.002}, "undoped_carriers_of_each_sign_per_cm3": {"900 K": 2.2e+16}, "fermi_level_below_the_valence_band_top_eV": {"300 K": [-0.15, -0.09, -0.03, 0.04], "600 K": [-0.37, -0.25, -0.13, 0.0], "900 K": [-0.61, -0.43, -0.25, -0.06]}, "conductivity_mass_in_electron_masses": {"300 K": [3.5, 3.5, 3.5, 3.7], "600 K": [4.3, 4.3, 4.3, 4.5], "900 K": [5.3, 5.3, 5.3, 5.6]}, "seebeck_mass_in_electron_masses": {"300 K": [6.8, 6.8, 6.9, 7.1], "600 K": [5.9, 5.9, 5.9, 5.6], "900 K": [4.8, 4.8, 4.8, 4.5]}, "highest_power_factor_over_relaxation_time_1e10_W_per_m_K2_s": {"300 K": 21, "600 K": 30, "900 K": 30}, "doping_at_that_power_factor_per_cm3": {"300 K": 1e+21, "600 K": 1e+21, "900 K": 1e+21}, "seebeck_coefficient_at_that_power_factor_microvolt_per_K": {"300 K": 166, "600 K": 219, "900 K": 241}, "gap_of_these_bands_eV": 1.44}, "structure": {"origin_choice": 2, "cell": {"a": 10.344}, "sites": [["Ca", "16c", 0, 0, 0], ["Sb", "16d", 0.5, 0.5, 0.5], ["O", "8a", 0.125, 0.125, 0.125], ["O", "48f", 0.4271, 0.125, 0.125]], "relaxed_in": "r²SCAN", "starting_structure": "a calculated one from the Materials Project"}, "ground_state": {"method": "r²SCAN", "program": "dft", "energy_above_hull_meV_per_atom": 27, "magnetic_order": "none"}, "notes_on_the_results": {"notes": ["The bands are r²SCAN's, corrected by a fit to HSE06's own levels at 33 k-points. Near the edges the fit misses a point that is left out of it by about 1 meV, on average.", "The bands have a gap of 1.44 eV, against a gap of 0.56 eV in r²SCAN with spin–orbit coupling.", "Within 0.3 eV of their top, the valence bands have maxima at Γ (one valley, shared by 2 bands) and at Γ (one valley, 0.03 eV lower).", "The undoped crystal's own electrons and holes change the coefficient by 10 μV/K or more up to 10¹⁸ per cm³ at 900 K, and the second set's often at heavier doping and lower temperature too. Those values hang on the gap, and on giving electrons and holes the same relaxation time.", "The undoped values hang on the gap, and the coefficient above all on the assumption that electrons and holes have the same relaxation time. At 900 K they hold only for a perfect crystal, since a real one's defects can outnumber so few carriers. At 900 K the coefficient can be tens of μV/K off, since the sums count no state over 18 kT from the Fermi level. At 300 and 600 K the gap is too wide for the sums to give them.", "The highest power factor is sought among the dopings of 10¹⁷ to 10²¹ per cm³ that give the coefficient the carriers' own sign, and leave the Fermi level within 0.5 eV of the gap. At 300, 600 and 900 K it is still rising at one of those limits.", "The remaining notes are on the crystal's structure and ground state.", "The crystal lies 27 meV per atom above another structure of this formula, one from the Materials Project in space group Imma.", "At its size, the gap in r²SCAN is typically 20 to 40% too narrow, by our tests, and can be under half the real one."]}, "run_times": {"this_property": ["r²SCAN+SOC single point with band energies, 4 runs (22 atoms, 4×4×4 k-mesh): from 13 s (bands at 10 k-points) to 33 s (bands at 42 k-points) on 16 vCPUs (AMD EPYC), summing to 75 s.", "Gaussian-process model of a hybrid's correction to the bands, 3 runs: 1 s each on 4 vCPUs (AMD EPYC), summing to 3 s.", "HSE06+SOC single point with band energies, 3 runs (22 atoms, 16 k-points, light settings): from 71 s (bands at 12 k-points) to 78 s (bands at 9 k-points) on 32 vCPUs (AMD EPYC), summing to 3.8 min.", "BoltzTraP2, band interpolation and Boltzmann transport (22 atoms, 7 bands, 38 irreducible k-points): 4 s on 4 vCPUs (AMD EPYC).", "BoltzTraP2, band interpolation and search for valleys (22 atoms, 7 bands, 38 irreducible k-points): 2 s on 4 vCPUs (AMD EPYC).", "Together these used 2.4 vCPU-hours."]}}